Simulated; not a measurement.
{"formula": "Sc2MgAu4Zn", "space_group": "R-3m", "property": "Bader charges", "method": {"name": "r²SCAN, with Bader's analysis of the density", "program": "our DFT code", "known_error": "In our tests on over 100 crystals, our DFT code's and VASP's mean charges of an element differed by 0.01 e in the median, and by about 0.3 e at most, in perchlorates, where our DFT code's match a calculation with all the electrons."}, "notes": ["Sites are numbered by element in the order of the structure's list, and are given only where an element's atoms differ by 0.05 e or more.", "A Bader charge is not an oxidation state: in a salt it's usually smaller, and in an alloy it also counts how the atoms share the space.", "Our own script averages the atoms' charges, and gives any maximum of the density on a bond between two like atoms of a non-metal or metalloid to those atoms.", "Electrons between the atoms, as in an electride, count as an atom's unless the density has a maximum there.", "The values leave out spin–orbit coupling."], "structure": {"cell": {"a": 4.655, "c": 22.823}, "sites": [["Sc", "6c", 0, 0, 0.2478], ["Mg", "3a", 0, 0, 0], ["Au", "6c", 0, 0, 0.1242], ["Au", "6c", 0, 0, 0.3745], ["Zn", "3b", 0, 0, 0.5]], "relaxed_in": "r²SCAN", "starting_structure": "a calculated one from the Alexandria database"}, "values": {"mean_charges_e": {"Sc": 1.67, "Mg": 1.6, "Au": -1.33, "Zn": 0.36}, "charges_of_unlike_sites_e": {"Au1": -1.23, "Au2": -1.43}, "mean_basin_volumes_Å3": {"Sc": 10.4, "Mg": 5.7, "Au": 25.6, "Zn": 13.7}}, "ground_state": {"method": "r²SCAN", "program": "our DFT code", "energy_above_hull_meV_per_atom": 24, "magnetic_order": "none"}, "run_times": {"this_property": ["Our DFT code, r²SCAN single point with Bader charges (8 atoms, 784 k-points): 23 s on 4 vCPUs (AMD EPYC)."]}}